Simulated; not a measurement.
{"formula": "CrTaO4", "space_group": "Pbcn", "property": "magnetic ground state among collinear orders", "method": {"name": "r²SCAN+U (U = 1 eV on Cr)", "program": "dft", "known_error": "On oxides and halides with a U in our tests, it told rightly whether a magnet has a net moment or is an antiferromagnet in 158 of 184, missed measured ordered moments by 0.3 μB on average, and gave an order to 10 of 11 that really have none. Its competing phases and elements may have used any of our builds. Put on one zero, their energies agreed within 0.13 meV per atom in nine of ten, but about one magnetic run in fifty ended in another state."}, "notes": ["The moments are spins alone, and a site's is that within a sphere whose radius is about 0.4 of its atom's shortest bond.", "The values with spin–orbit coupling rest on a further run, with no atom moved and the spins started along c. All the others leave it out.", "In our tests on oxides, the gap in r²SCAN with a U missed measured ones by 0.5 eV on average, and was about as often too wide as too narrow."], "caution": "Some of these results are doubtful; see the notes after them.", "structure": {"cell": {"a": 4.427, "b": 11.788, "c": 4.963}, "sites": [["Cr", "4c", 0, 0.1782, 0.25], ["Ta", "4c", 0, 0.4233, 0.25], ["O", "8d", 0.2355, 0.3088, 0.0805], ["O", "8d", 0.2428, 0.4436, 0.5828]], "relaxed_in": "r²SCAN+U (U = 1 eV on Cr)", "starting_structure": "a calculated one from the Materials Project"}, "values": {"magnetic_order": "antiferromagnetic", "kind_of_order_is_decided_in_this_method": true, "net_moment_μB_per_formula_unit": 0.0, "site_moments_μB": {"Cr": [2.46, -2.46]}, "with_spin_orbit": {"sizes_of_spin_moments_μB": {"Cr": 2.46}}, "without_it_on_the_same_k_points": {"sizes_of_spin_moments_μB": {"Cr": 2.46}}, "list_of_orders": [{"order": "the ground state's order (spins opposed in half of the Cr–Cr pairs at 3.73 Å, all at 4.43 Å, none at 4.88 Å and half at 6.30 Å)", "energy_meV_per_magnetic_atom": -1.1}, {"order": "spins opposed in half of the Cr–Cr pairs at 3.73 Å, all at 4.43 Å, all at 4.88 Å and half at 6.30 Å", "energy_meV_per_magnetic_atom": -0.1}, {"order": "parallel spins", "energy_meV_per_magnetic_atom": 0}, {"order": "spins opposed in none of the Cr–Cr pairs at 3.73 Å, none at 4.43 Å, all at 4.88 Å and all at 6.30 Å", "energy_meV_per_magnetic_atom": 0.2}, {"order": "spins opposed in all of the Cr–Cr pairs at 3.73 Å, none at 4.43 Å, all at 4.88 Å and none at 6.30 Å", "energy_meV_per_magnetic_atom": 3.9}]}, "ground_state": {"method": "r²SCAN+U", "program": "dft", "energy_above_hull_meV_per_atom": 83}, "notes_on_the_results": {"notes": ["By their coarse meshes of k-points, the list's energies can be several meV off.", "The crystal lies 83 meV per atom above another structure of this formula, one from the Materials Project in space group I4_1md.", "Spins are opposed in half of the Cr–Cr pairs at 3.73 Å and in all at 4.43 Å. The spins form (100) layers 2.2 Å apart, two up and two down.", "This is the lowest state found from 12 collinear starts. The list's distances and energies, per Cr, are from rougher runs with fewer k-points, on the structure relaxed from parallel spins. With the full k-points, and relaxed only where that promised a gain, this state lies 1.1 meV per Cr below parallel spins. Relaxing this order promised next to no gain, so its structure is the one to which the parallel start relaxed. The list leaves out further states, from +1.3 up."]}}